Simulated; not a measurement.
{"formula": "CoPdP", "space_group": "P4/nmm", "property": "Raman spectrum", "method": {"name": "harmonic modes at Γ, from force constants by perturbation theory in r²SCAN", "program": "The DFT code, with our own scripts for the modes and their symmetries", "known_error": "In our tests on 8 metals, half of 23 measured Raman lines were met within 2.1%, but three were 13 to 15% off."}, "notes": ["Only a few kinds of bond are examined in naming a mode's motion, so it may also stretch others.", "The lines' areas aren't calculated.", "The k-points can move a metal's low modes far: in our tests a denser mesh raised one by half in one metal, and made a large imaginary one real in another."], "caution": "Some of these results are doubtful; see the notes after them.", "values": {"lines_allowed_by_symmetry": 6, "strongest_line_cm-1": null, "strongest_line_percent_of_area": null, "strongest_line_efficiency_1e-9_per_cm_per_sr": null, "total_efficiency_1e-9_per_cm_per_sr": null, "lines": [{"frequency_cm-1": 131, "symmetry": "Eg", "kinetic_energy_and_motion": "Pd 100%"}, {"frequency_cm-1": 146, "symmetry": "A1g", "kinetic_energy_and_motion": "Pd 98%"}, {"frequency_cm-1": 209, "symmetry": "B1g", "kinetic_energy_and_motion": "Co 100%"}, {"frequency_cm-1": 243, "symmetry": "Eg", "kinetic_energy_and_motion": "P 70%, Co 30%; stretches Pd–P"}, {"frequency_cm-1": 384, "symmetry": "Eg", "kinetic_energy_and_motion": "Co 70%, P 30%; stretches Co–P"}, {"frequency_cm-1": 449, "symmetry": "A1g", "kinetic_energy_and_motion": "P 98%; stretches Pd–P and Co–P"}], "optical_modes_by_where_symmetry_allows_them": {"Raman": "2A1g + B1g + 3Eg", "infrared": "2A2u + 2Eu"}}, "structure": {"origin_choice": 2, "cell": {"a": 3.584, "c": 5.801}, "sites": [["Co", "2a", 0.75, 0.25, 0], ["Pd", "2c", 0.25, 0.25, 0.3808], ["P", "2c", 0.25, 0.25, 0.7806]], "relaxed_in": "r²SCAN", "starting_structure": "a calculated one from the Materials Project"}, "ground_state": {"method": "r²SCAN", "program": "dft", "energy_above_hull_meV_per_atom": 0, "magnetic_order": "none"}, "notes_on_the_results": {"notes": ["In r²SCAN the crystal has no gap, so any laser would be in resonance.", "A separate calculation of its harmonic spectrum, by frozen waves, found no imaginary mode at its own wavevectors."]}, "run_times": {"this_property": ["r²SCAN DFPT Γ-point phonons with their ground state (6 atoms, 1,210 k-points): 3.0 min on 16 vCPUs (AMD EPYC)."]}}